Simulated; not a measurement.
{"formula": "ZrV2", "space_group": "Imma", "property": "a calculation that gave no result", "of": "the elastic constants, and the bulk, shear and Young's moduli, in a hybrid", "method": {"name": "small strains in a hybrid, starting from the crystal as relaxed in r²SCANh", "program": "dft", "in_general": "The crystal is strained slightly along each independent direction, in the hybrid that relaxed it and its own magnetic order. Each cell's atoms are relaxed on a coarse k-mesh, and r²SCAN's change of stress on a fine one corrects for that, except in a magnetic or correlated insulator, or where a strain nearly closes r²SCAN's gap. The moduli are Hill's means at 0 K. The DFT code relaxes the crystal and each strained cell's atoms, and gives the stresses. Our own scripts combine them and fit the constants."}, "notes": ["Its times may leave out other runs that it had begun."], "structure": {"cell": {"a": 4.985, "b": 5.354, "c": 7.915}, "sites": [["Zr", "4e", 0, 0.25, 0.6255], ["V", "4a", 0, 0, 0], ["V", "4c", 0.25, 0.25, 0.25]], "relaxed_in": "r²SCANh", "starting_structure": "a measured one from the Crystallography Open Database"}, "notes_on_the_results": {"notes": ["The electrons did not reach self-consistency."]}, "run_times": {"this_calculation": ["r²SCAN relaxation in a fixed cell for the elastic constants, 7 runs (6 atoms, 14×14×14 k-mesh, spin-polarised, 3 steps): 2.5 to 12 min each on 16 vCPUs, summing to 36 min.", "r²SCAN relaxation in a fixed cell for the elastic constants, with its SCF unconverged, 3 runs (6 atoms, 14×14×14 k-mesh, spin-polarised): 4.7 to 7.8 min each on 16 vCPUs, summing to 18 min.", "r²SCANh relaxation in a fixed cell for the elastic constants, 7 runs (6 atoms, 5×5×5 k-mesh, spin-polarised, 3 steps): 4.1 to 9.1 min each on 16 vCPUs, summing to 42 min.", "r²SCAN single point for the elastic constants, 7 runs (6 atoms, 5×5×5 k-mesh, spin-polarised): 18 to 35 s each on 4 vCPUs (Intel Xeon), summing to 3.6 min.", "r²SCAN single point for the elastic constants, 2 runs (6 atoms, 14×14×14 k-mesh, spin-polarised): 38 to 77 s each on 16 vCPUs (AMD EPYC).", "r²SCAN single point for the elastic constants, with its SCF unconverged, 2 runs (6 atoms, 14×14×14 k-mesh, spin-polarised): 3.6 to 8.8 min each on 16 vCPUs (AMD EPYC).", "Together these used 30 vCPU-hours."]}}